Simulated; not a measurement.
{"material": "amorphous SiO₂/largely crystalline HfO₂ with an oxide layer of Gd", "family": "dipole layers between amorphous silica and largely crystalline hafnia", "design": {"dopant": "Gd", "codopant": null, "share": 50}, "added_cations_1e14_per_cm2": {"Gd": 7.26}, "method": "Learned potentials made this structure. NEP89 quenched the two films, and PET-MAD relaxed them, and then, with every mass set to 25 u, melted the middle of the stack at 5000 K, held it at 3200 K for 4.5 ps, cooled it to 1400 K in 9 ps and then to 100 K, and relaxed it. r²SCAN in VASP at 420 eV (PAW, Γ point, dipole correction) then relaxed it for up to 12 steps, towards 0.12 eV/Å. Atoms tagged 0 stayed where the potentials put them, and those tagged 2 moved as one body. A threshold shift is the vacuum step of a blank, which is the same stack with a layer of HfO₂, less this stack's. The learned potential is poor for open 4f shells, so it melted Y in place of Gd, and only the DFT relaxation tells the two apart. There Gd is trivalent, with its 4f electrons held in the core, so their levels are left out of the gap. Our DFT code has no PAW file of Eu, Gd or Yb with 4f in the core, so VASP calculated these cells. The undoped ones are our DFT code's.", "check_against_measurements": "This method missed its check: for six elements, differences between mean shifts were 0.32 V off, where 0.25 was allowed and predicting no change gives 0.44. That supports a large change's direction, and not its size. The other quantities are unchecked. Measured with Gd alone, in other stacks: about −0.35 V from a cap of unknown dose, though +0.11 V without the gate's silicon overlayer (Caraveo-Frescas et al., Applied Physics Letters, 2012).", "limits": "There is no silicon channel, gate metal or fixed charge, and the layer was put at the interface by hand. The potentials have no explicit long-range electrostatics. PET-MAD's energies favour large dipoles more than r²SCAN's do, so it probably exaggerates differences between layers. The slab's free faces can set its gap. The melt's height is fixed by an assumed volume for each oxide, which the added thickness mostly repeats.", "note": "This is one small glass. Its step scatters from glass to glass by 0.6 to 1.2 V, depending on the layer, so only the mean of many is a prediction. A state's shares are of its weight inside VASP's PAW spheres, and another division would give other shares.", "zero_of_the_shifts": "The blank only adds HfO₂ to HfO₂, which should shift nothing, yet its vacuum step lies 0.26 ± 0.05 V from that of the stack with no layer, for an unknown cause. So the zero of these shifts is unsure by about that much, and those from the blank were mostly more negative than the measured ones.", "threshold_shift_of_all_cells_V": {"mean": -0.396, "standard_error": 0.07, "cells": 127, "mean_from_the_stack_with_no_layer": -0.132}, "r2SCAN": {"vacuum_step_hafnia_less_silica_eV": -1.204, "slab_gap_eV": 4.111, "highest_filled_state_shares": {"O": 0.93, "Si": 0.0, "Hf": 0.02, "Gd": 0.04}, "lowest_empty_state_shares": {"O": 0.21, "Si": 0.0, "Hf": 0.61, "Gd": 0.18}, "threshold_shift_V": -0.436, "largest_force_left_eV_per_angstrom": 0.15, "dopants": {"Gd": {"effective_coordination_number": 5.22, "oxygen_bond_angstrom": 2.282, "share_of_its_oxygens_on_Si": 0.35, "share_of_its_oxygens_on_Hf": 0.76}}, "Si_O_Si_bridges": 42, "oxygens_on_one_Si": 12, "O_O_bonds": 0}, "HSE06_on_that_structure": {"slab_gap_eV": 5.074}, "structure_from_the_learned_potentials": {"cell_angstrom": [10.5, 10.5, 29.0], "elements": "O O Si O Si O Si O O O O Si O Si O O Si O O O O O O Si O O O O Si O O O Si Si Si O O Si O O Si O Si O O Si Si O O Si O Si Si O Si Si O O O O O O O O O O O Si O O Si Si O O Hf Hf O O O Hf Hf O O O O Hf Hf O Hf O Hf Hf O O O O O O O Hf Hf O O O O O O O O O Hf Hf O O O Hf Hf O O Hf O Hf O O O O Hf O Hf Hf O Hf Hf O O O O O Hf O Hf O O O O O O Gd O O Gd O O Gd O Gd Gd Gd O O Gd O O Gd", "tags": "00001100111011010101000000110000100001011011001110101111010001100100101011122122111212212221211121221111211112211212122221222111222112221212122111111111111111111111", "positions_angstrom": [[2.664, 7.051, 7.314], [5.564, 3.476, 7.785], [6.219, 0.589, 6.815], [2.446, 10.055, 8.725], [5.05, 7.557, 10.689], [0.137, 0.081, 9.693], [6.163, 3.412, 6.284], [1.375, 8.033, 5.281], [10.335, 1.028, 14.444], [6.401, 7.152, 9.796], [10.124, 9.343, 11.845], [8.824, 4.387, 7.102], [4.668, 1.134, 14.918], [2.072, 8.036, 14.127], [7.292, 1.156, 7.927], [2.125, 8.238, 12.474], [5.41, 6.345, 5.791], [3.861, 7.119, 9.659], [6.736, 7.254, 5.482], [9.717, 1.574, 11.637], [0.376, 8.959, 7.532], [8.032, 5.595, 7.782], [9.531, 3.603, 8.343], [0.558, 3.048, 8.365], [3.46, 4.846, 8.363], [6.916, 9.828, 6.08], [7.88, 2.896, 13.071], [5.671, 0.99, 9.885], [0.179, 8.973, 5.934], [4.008, 6.889, 5.097], [3.392, 2.081, 8.385], [5.607, 4.732, 5.467], [4.71, 1.852, 10.842], [7.649, 8.38, 6.272], [3.836, 6.4, 8.24], [9.908, 4.815, 5.962], [5.872, 1.86, 5.818], [1.102, 0.083, 14.585], [5.21, 6.528, 7.39], [1.099, 8.203, 9.983], [8.597, 2.883, 11.639], [7.77, 8.082, 7.883], [9.18, 5.932, 11.504], [8.837, 6.56, 10.045], [9.162, 8.438, 5.635], [3.307, 0.58, 7.763], [7.698, 6.804, 8.878], [5.258, 1.643, 12.365], [1.008, 8.053, 17.018], [0.934, 4.253, 5.856], [9.202, 8.816, 18.033], [4.21, 3.451, 8.649], [7.229, 1.177, 9.552], [8.093, 10.487, 10.294], [1.002, 9.432, 8.922], [9.586, 0.073, 10.904], [0.987, 2.714, 5.235], [4.562, 3.355, 10.263], [1.383, 4.032, 7.386], [1.86, 5.415, 5.223], [4.829, 0.07, 7.511], [1.117, 2.994, 9.854], [9.377, 4.302, 11.408], [2.594, 0.757, 6.308], [7.766, 3.491, 6.303], [7.698, 2.545, 10.32], [0.278, 0.039, 5.427], [2.464, 6.873, 5.694], [8.264, 6.326, 12.768], [0.528, 1.597, 7.616], [0.752, 8.14, 11.546], [1.073, 1.298, 6.086], [4.322, 10.146, 17.285], [2.213, 9.481, 18.834], [7.057, 3.404, 17.54], [2.423, 8.71, 23.482], [0.953, 8.713, 22.089], [7.592, 10.41, 19.782], [8.924, 8.722, 21.882], [2.425, 1.708, 23.482], [8.398, 8.568, 19.869], [10.357, 0.022, 20.209], [6.998, 7.696, 18.872], [1.277, 10.462, 23.903], [1.116, 3.012, 16.146], [2.424, 5.206, 23.48], [10.341, 3.46, 22.367], [9.7, 1.473, 17.941], [7.678, 5.212, 23.466], [3.722, 6.959, 23.852], [5.087, 6.961, 22.377], [4.812, 5.744, 16.371], [3.721, 10.46, 23.857], [5.752, 5.242, 14.6], [2.004, 1.927, 18.539], [2.202, 0.362, 13.376], [8.924, 1.711, 21.884], [5.692, 7.701, 15.997], [0.956, 5.209, 22.084], [5.085, 10.461, 22.379], [8.942, 1.539, 19.814], [9.058, 6.541, 16.735], [4.745, 0.176, 20.15], [1.778, 0.162, 16.087], [3.67, 8.715, 21.896], [7.172, 2.692, 15.691], [3.55, 6.804, 17.479], [7.157, 2.3, 19.218], [5.238, 2.164, 17.658], [6.199, 8.712, 22.083], [5.088, 3.46, 22.376], [10.464, 6.784, 18.125], [10.208, 3.148, 20.095], [6.202, 1.709, 22.09], [9.978, 7.18, 20.043], [10.343, 6.961, 22.365], [5.941, 0.537, 18.64], [8.974, 6.964, 23.835], [6.531, 10.459, 23.901], [7.676, 8.712, 23.468], [8.927, 5.213, 21.882], [1.745, 4.442, 14.83], [1.277, 3.461, 23.903], [8.973, 10.464, 23.845], [3.673, 1.708, 21.896], [10.234, 4.682, 14.525], [4.142, 10.304, 12.624], [6.126, 5.105, 17.61], [7.679, 1.71, 23.472], [10.339, 10.464, 22.369], [3.722, 3.456, 23.852], [5.428, 9.886, 15.58], [0.402, 3.289, 18.152], [6.202, 5.212, 22.082], [6.532, 3.464, 23.898], [1.28, 6.958, 23.898], [9.025, 3.797, 17.322], [8.972, 3.462, 23.838], [2.942, 8.589, 17.199], [3.673, 5.207, 21.896], [7.595, 8.006, 16.91], [0.955, 1.712, 22.087], [6.533, 6.963, 23.896], [5.594, 9.369, 13.642], [3.312, 8.634, 14.968], [3.589, 4.145, 15.848], [0.094, 6.707, 11.965], [9.336, 2.825, 15.202], [0.703, 8.93, 14.445], [6.913, 10.053, 16.912], [3.269, 1.929, 16.63], [5.145, 6.713, 12.029], [8.056, 8.123, 14.921], [5.822, 3.051, 14.076], [3.299, 1.079, 11.059], [1.522, 2.17, 11.754], [9.735, 6.841, 14.558], [6.386, 7.149, 13.684], [2.211, 3.508, 13.235], [4.695, 9.104, 11.133], [0.373, 10.197, 17.855], [1.0, 5.154, 18.092], [1.708, 6.525, 14.533], [2.545, 0.615, 20.162]]}, "structure_after_r2SCAN": {"cell_angstrom": [10.5, 10.5, 29.0], "elements": "O O Si O Si O Si O O O O Si O Si O O Si O O O O O O Si O O O O Si O O O Si Si Si O O Si O O Si O Si O O Si Si O O Si O Si Si O Si Si O O O O O O O O O O O Si O O Si Si O O Hf Hf O O O Hf Hf O O O O Hf Hf O Hf O Hf Hf O O O O O O O Hf Hf O O O O O O O O O Hf Hf O O O Hf Hf O O Hf O Hf O O O O Hf O Hf Hf O Hf Hf O O O O O Hf O Hf O O O O O O Gd O O Gd O O Gd O Gd Gd Gd O O Gd O O Gd", "tags": "00001100111011010101000000110000100001011011001110101111010001100100101011122122111212212221211121221111211112211212122221222111222112221212122111111111111111111111", "positions_angstrom": [[2.664, 7.051, 7.314], [5.564, 3.476, 7.785], [6.219, 0.589, 6.815], [2.446, 10.055, 8.725], [5.026, 7.517, 10.697], [0.186, 0.029, 9.761], [6.163, 3.412, 6.284], [1.375, 8.033, 5.281], [10.197, 0.551, 14.47], [6.376, 7.166, 9.78], [10.095, 9.132, 11.788], [8.824, 4.387, 7.102], [4.478, 0.656, 14.781], [2.115, 7.636, 13.962], [7.292, 1.156, 7.927], [2.149, 7.942, 12.343], [5.41, 6.345, 5.791], [3.839, 7.127, 9.647], [6.736, 7.254, 5.482], [9.64, 1.394, 11.68], [0.376, 8.959, 7.532], [8.032, 5.595, 7.782], [9.531, 3.603, 8.343], [0.558, 3.048, 8.365], [3.46, 4.846, 8.363], [6.916, 9.828, 6.08], [7.844, 2.739, 13.112], [5.656, 0.869, 9.854], [0.179, 8.973, 5.934], [4.008, 6.889, 5.097], [3.392, 2.081, 8.385], [5.607, 4.732, 5.467], [4.696, 1.72, 10.817], [7.649, 8.38, 6.272], [3.836, 6.4, 8.24], [9.908, 4.815, 5.962], [5.872, 1.86, 5.818], [1.017, -0.336, 14.472], [5.21, 6.528, 7.39], [1.084, 8.103, 9.909], [8.55, 2.728, 11.672], [7.77, 8.082, 7.883], [9.172, 5.764, 11.491], [8.761, 6.447, 10.072], [9.162, 8.438, 5.635], [3.307, 0.58, 7.763], [7.673, 6.79, 8.881], [5.289, 1.469, 12.327], [0.788, 7.482, 16.77], [0.934, 4.253, 5.856], [9.069, 8.343, 17.987], [4.21, 3.451, 8.649], [7.215, 1.062, 9.546], [8.09, 10.343, 10.232], [1.023, 9.389, 8.925], [9.556, -0.095, 10.906], [0.987, 2.714, 5.235], [4.565, 3.246, 10.262], [1.383, 4.032, 7.386], [1.86, 5.415, 5.223], [4.829, 0.07, 7.511], [1.121, 2.984, 9.844], [9.341, 4.129, 11.405], [2.594, 0.757, 6.308], [7.766, 3.491, 6.303], [7.661, 2.41, 10.351], [0.278, 0.039, 5.427], [2.464, 6.873, 5.694], [8.307, 6.131, 12.8], [0.528, 1.597, 7.616], [0.744, 7.934, 11.469], [1.073, 1.298, 6.086], [4.091, 9.697, 17.255], [1.886, 8.896, 18.727], [6.909, 2.959, 17.532], [2.174, 8.202, 23.44], [0.704, 8.205, 22.046], [7.378, 9.95, 19.737], [8.675, 8.213, 21.839], [2.176, 1.2, 23.439], [8.295, 8.154, 19.839], [10.062, -0.516, 20.165], [6.886, 7.248, 18.897], [1.029, 9.954, 23.86], [1.015, 2.623, 16.165], [2.176, 4.698, 23.437], [10.092, 2.952, 22.324], [9.456, 1.059, 17.919], [7.429, 4.704, 23.424], [3.474, 6.451, 23.81], [4.838, 6.453, 22.334], [4.693, 5.351, 16.312], [3.472, 9.951, 23.815], [5.617, 4.949, 14.538], [1.732, 1.334, 18.479], [2.117, 0.05, 13.31], [8.675, 1.203, 21.842], [5.587, 7.294, 15.975], [0.707, 4.701, 22.041], [4.836, 9.952, 22.336], [8.722, 1.061, 19.794], [8.865, 6.053, 16.793], [4.514, -0.325, 20.097], [1.678, -0.333, 15.99], [3.421, 8.206, 21.854], [7.038, 2.277, 15.688], [3.39, 6.402, 17.366], [6.965, 1.843, 19.202], [5.101, 1.701, 17.598], [5.951, 8.204, 22.04], [4.84, 2.952, 22.333], [10.311, 6.338, 18.112], [10.02, 2.643, 20.083], [5.953, 1.201, 22.047], [9.816, 6.717, 20.025], [10.094, 6.453, 22.322], [5.753, 0.075, 18.626], [8.726, 6.456, 23.792], [6.283, 9.95, 23.858], [7.428, 8.204, 23.425], [8.679, 4.705, 21.839], [1.674, 4.082, 14.852], [1.028, 2.953, 23.86], [8.724, 9.955, 23.802], [3.425, 1.199, 21.853], [10.196, 4.373, 14.594], [4.165, 10.208, 12.73], [5.995, 4.674, 17.532], [7.43, 1.202, 23.43], [10.09, 9.955, 22.327], [3.473, 2.948, 23.809], [5.261, 9.415, 15.592], [0.2, 2.834, 18.153], [5.953, 4.704, 22.039], [6.284, 2.956, 23.855], [1.031, 6.45, 23.855], [8.87, 3.365, 17.323], [8.723, 2.954, 23.795], [2.69, 8.147, 17.079], [3.425, 4.699, 21.853], [7.438, 7.53, 16.948], [0.707, 1.204, 22.045], [6.285, 6.454, 23.853], [5.576, 9.068, 13.662], [3.28, 8.262, 14.902], [3.535, 3.719, 15.809], [0.115, 6.488, 11.851], [9.232, 2.449, 15.162], [0.708, 8.504, 14.279], [6.702, 9.595, 16.968], [3.109, 1.473, 16.591], [5.088, 6.562, 11.964], [8.023, 7.822, 15.029], [5.683, 2.772, 14.105], [3.301, 0.944, 11.082], [1.46, 1.96, 11.667], [9.762, 6.578, 14.697], [6.36, 6.863, 13.65], [2.154, 3.158, 13.279], [4.711, 9.044, 11.194], [0.142, 9.813, 17.666], [0.816, 4.696, 18.158], [1.827, 6.113, 14.384], [2.289, 0.012, 20.134]]}, "run_times": ["melt and quench of 2 cells with the learned potential PET-MAD, 64 runs (164 atoms): 2,354 to 4,982 s each on 4 vCPUs (AMD EPYC, Intel Xeon).", "r²SCAN relaxation in VASP, 128 runs (164 atoms): 1,077 to 14,718 s each on 16 vCPUs (AMD EPYC, Intel Xeon).", "HSE06 single point in VASP, 4 runs (164 atoms): 1,086 to 1,858 s each on 16 vCPUs (AMD EPYC)."]}